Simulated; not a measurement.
{"formula": "Ca4NiO6", "space_group": "R-3c", "property": "point defect", "of": {"defect": "Mn on Ni's site"}, "method": {"name": "HSE06 supercell at one k-point, with the atoms held where r²SCAN left them after a search in PBEsol, and corrected for its size", "program": "VASP 6.6.1, with our DFT code for the band gap and the permittivities, and pydefect 0.10.1 for the correction", "known_error": "Twelve levels of V to Ni in five semiconductors, none an oxide or halide, lay 0.2 eV too near the valence band on average and up to 0.75."}, "notes": ["Charges from +3 to −1 were calculated, in a supercell of 88 atoms whose images lie 11.1 Å apart. There, at one mean-value k-point, away from Γ, VASP relaxed 25 defect structures with PBEsol, and then, with r²SCAN, the best at each charge that the defect held. A relaxation stops, often at its first step in the second functional, once it is predicted to gain under 4 meV more in the first or 8 meV in the second, and that gain is counted. One that runs out of steps may have up to 50 meV left. The size correction (after Kumagai and Oba) uses a static permittivity of 15.2 to 16.2 by axis.", "The host's Ni may turn high-spin beside a defect, which wasn't sought, so lower states may have been missed.", "The remaining notes are on the crystal's structure and ground state.", "The gap in r²SCAN is typically 20 to 30% too narrow, by our tests."], "caution": "Some of these results are doubtful; see the notes after them.", "values": {"stable_charges": null, "transition_levels": null}, "structure": {"cell": {"a": 9.093, "c": 11.075}, "sites": [["Ca", "6a", 0, 0, 0.25], ["Ca", "18e", 0.3714, 0, 0.25], ["Ni", "6b", 0, 0, 0], ["O", "36f", 0.0296, 0.1846, 0.4006]], "relaxed_in": "r²SCAN", "starting_structure": "a guess, made by putting other elements into another crystal's structure, and relaxing or resizing it with learned potentials"}, "ground_state": {"method": "r²SCAN", "program": "our DFT code", "energy_above_hull_meV_per_atom": 0, "magnetic_order": "none"}, "notes_on_the_results": {"notes": ["VASP then ran HSE06 on six of the defect's structures and on the perfect cell, with the atoms held. Those are the states that were stable in r²SCAN or might become so, with any other spin that lay lowest in PBEsol but that neither of the two could hold, and the hybrid hasn't tested any other charge. The valence-band top is the perfect cell's highest level, moved by r²SCAN's step from its k-point to the true top, and the gap of 3.0 eV is HSE06's by our DFT code.", "Its levels in HSE06 aren't settled, since not every run finished soundly.", "Counting from the valence-band top, the study from r²SCAN's energies, in the same gap, has (+3/0) at 0.17 eV. Not all of that study's levels are settled.", "These further numbers aren't settled. By HSE06's own states, at +3, +1, 0 and −1, (+1/0) lies 0.02 eV above the valence-band top, and (0/−1) lies 0.45 eV below the conduction-band bottom. The energy of so spread a hole depends on the cell. At its one k-point, the perfect crystal's highest filled level lies 0.05 eV below the valence-band top, and the hole gains up to 0.12 eV by exchange with itself."]}, "run_times": {"this_property": ["Our DFT code, r²SCAN single point (22 atoms, 32 k-points): 10 s on 4 vCPUs (Intel Xeon).", "Our DFT code, HSE06 single point (22 atoms, 32 k-points): 48 s on 16 vCPUs (Intel Xeon).", "Our DFT code, r²SCAN single point with band energies (22 atoms, 108 k-points, bands at 4 k-points): 24 s on 4 vCPUs (Intel Xeon).", "Our DFT code, r²SCAN DFPT Γ-point phonons, permittivity and Born charges with their ground state (22 atoms, 54 k-points, further k-points of its own for the field's response): 97 s on 16 vCPUs (Intel Xeon).", "pydefect, finite-size charge corrections, 30 runs: 1 to 3 s each on 4 vCPUs, summing to 73 s.", "Its runs, timed or not, include those on the perfect crystal, and the semilocal search for the defect's structures."]}}